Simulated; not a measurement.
{"formula": "Ca2MgAs2", "space_group": "Cmc2_1", "property": "point defect", "of": {"defect": "As vacancy", "site": ["As", "4a", 0, 0.1767, 0.7513]}, "method": {"name": "HSE06 supercell at one k-point, with the atoms held where r²SCAN+rVV10 left them after a search in PBEsol, and corrected for its size", "program": "VASP 6.6.1, with our DFT code for the band gap and the permittivities, and pydefect 0.10.1 for the correction", "known_error": "Seven anion vacancies' levels were 0.5 eV from measured ones on average."}, "notes": ["Charges from +3 to −3 were calculated, in a supercell of 50 atoms whose images lie 11.0 Å apart. There, at one mean-value k-point, away from Γ, VASP relaxed 17 defect structures with PBEsol, and then, with r²SCAN+rVV10, the best at each charge that the defect held. A relaxation stops, often at its first step in the second functional, once it is predicted to gain under 4 meV more in the first or 8 meV in the second, and that gain is counted. One that runs out of steps may have up to 50 meV left. The size correction (after Kumagai and Oba) uses a static permittivity of 14.3 to 15.1 by axis. Of two sites it is on the one that is lowest at a charge of +3, by 0.00 eV in PBEsol. Its other charges were started only there, and on another site its levels may differ.", "VASP then ran HSE06 on six of the defect's structures and on the perfect cell, with the atoms held. Those are the states that were stable in r²SCAN or might become so, and the hybrid hasn't tested any other charge. The valence-band top is the perfect cell's highest level, moved by r²SCAN's step from its k-point to the true top, and the gap of 1.9 eV is HSE06's by our DFT code.", "The remaining notes are on the crystal's structure and ground state.", "The gap in r²SCAN+rVV10 is typically 20 to 30% too narrow, by our tests."], "values": {"host_band_gap_eV": 1.9, "stable_charges": [2, 1, 0], "transition_levels": [{"charges": "+2/+1", "above_valence_band_eV": 0.31, "below_conduction_band_eV": 1.58}, {"charges": "+1/0", "above_valence_band_eV": 1.78, "below_conduction_band_eV": 0.12}]}, "structure": {"cell": {"a": 4.284, "b": 16.198, "c": 7.205}, "sites": [["Ca", "4a", 0, 0.0345, 0], ["Ca", "4a", 0, 0.2013, 0.3364], ["Mg", "4a", 0, 0.4022, 0.157], ["As", "4a", 0, 0.1767, 0.7513], ["As", "4a", 0, 0.4383, 0.7918]], "relaxed_in": "r²SCAN+rVV10", "starting_structure": "a calculated one, made by putting other elements into a structure from the Materials Project or the Crystallography Open Database and relaxing it with the learned potential PET-OMat"}, "ground_state": {"method": "r²SCAN+rVV10", "program": "our DFT code", "energy_above_hull_meV_per_atom": 0, "magnetic_order": "none"}, "notes_on_the_results": {"notes": ["As the Fermi level rises through the gap, the defect's charge goes from +2 to +1, then 0. (+2/+1) lies 0.31 eV above the valence-band top and 1.58 eV below the conduction-band bottom. (+1/0) lies 1.78 eV above the valence-band top and 0.12 eV below the conduction-band bottom. No negative state was found to be stable in the gap (though the crossing (0/−1) lies only 0.09 eV inside the conduction band).", "Counting from the valence-band top, the study from r²SCAN+rVV10's energies, in the same gap, has (+2/+1) at 0.30 eV; (+1/0) at 1.67 eV; (0/−1) at 1.89 eV.", "At a charge of +2, with one unpaired electron, its 2 nearest Mg (at first 2.58 Å away) move by under 0.05 Å on average, and its 4 nearest Ca (at first 2.92 to 3.02 Å away) move by 0.1 to 0.6 Å outwards. At a charge of +1, its 2 nearest Mg (at first 2.58 Å away) move about 0.2 Å inwards, and its 4 nearest Ca (at first 2.92 to 3.02 Å away) move by 0.1 to 0.5 Å outwards. At a charge of 0, with one unpaired electron and 49% of the atoms' spin on three Ca and one Mg, its 2 nearest Mg (at first 2.58 Å away) move about 0.25 Å inwards, and its 4 nearest Ca (at first 2.92 to 3.02 Å away) move by up to 0.3 Å outwards and 0.1 Å inwards."]}, "run_times": {"this_property": ["Our DFT code, r²SCAN single point, 2 runs (10 atoms): 10 s (48 k-points) and 23 s (162 k-points) on 4 vCPUs (AMD EPYC).", "Our DFT code, r²SCAN single point with band energies, 4 runs (10 atoms, 48 k-points): from 9 s (bands at 7 k-points) to 32 s (bands at 67 k-points) on 4 vCPUs (AMD EPYC), summing to 66 s.", "Our DFT code, HSE06 single point with band energies (10 atoms, 48 k-points, bands at 2 k-points): 75 s on 16 vCPUs (AMD EPYC).", "Our DFT code, r²SCAN single point with band energies (10 atoms, 80 k-points, bands at 4 k-points): 14 s on 4 vCPUs (AMD EPYC).", "Our DFT code, r²SCAN DFPT Γ-point phonons, permittivity and Born charges with their ground state (10 atoms, 60 k-points, further k-points of its own for the field's response): 41 s on 16 vCPUs (AMD EPYC).", "pydefect, finite-size charge corrections, 26 runs: 2 to 4 s each on 4 vCPUs, summing to 61 s.", "Its runs, timed or not, include those on the perfect crystal, and the semilocal search for the defect's structures."]}}